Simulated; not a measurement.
{"molecule": "RuBr3", "what": "The cross section and rate for the ionisation of ruthenium tribromide by electrons, with its polarisability, in the gas", "formula": "Br3Ru", "about": "Each species is calculated as one molecule in vacuum, in its lowest form found. Molecules are chosen to fill series, and some have never been made.", "series": ["The ions of MBr3, in the gas", "The ions of RuX3, in the gas", "The ions of RuCl₃₋ₙBrₙ, in the gas", "The ions of RuBrₙ, in the gas"], "method": {"structure": "The lowest form found of the neutral, a quartet, from starts that the learned potential OrbMol-v2 proposed. It was relaxed in ωB97X-D3(BJ), in PySCF.", "cross_section": "The binary-encounter-Bethe (BEB) model of Kim and Rudd (Phys. Rev. A 50, 3954), a formula with no fitted constant, on the binding and kinetic energies of Hartree–Fock orbitals from PySCF 2.15.1. Those are in def2-TZVP. The level with the largest share (45%) of the orbital that ωB97X-D3(BJ)'s ion lacks is moved to ωB97M-V's vertical ionisation energy, as is any that lies above that, and the others keep Hartree–Fock's energies, which are often too deep. The rates depend strongly on those levels, so they're rougher than the peak. It's the total over all the ions that a collision gives, but leaves out excitation followed by autoionisation. Orbitals of like energies are listed together. Atoms beyond Ne have that basis uncontracted, and SBKJC core potentials, after Huo and Kim (Chem. Phys. Lett. 319, 576). Ionisation from those cores is left out.", "on_G₀W₀'s_levels": "The same sum, on ωB97X-D3(BJ)'s orbitals in that basis, with their binding energies from PySCF's G₀W₀ (density-fitted, by analytic continuation), and with no level moved. Each estimates a band of the photoelectron spectrum, without spin–orbit coupling, though beyond about 20 eV a real band often breaks up into satellites. Levels that DFT puts deeper than 40 eV only keep DFT's energies, and are marked so. A level's make-up is Löwdin's, in the free atoms' orbitals. Each spin has levels of its own, which only roughly stand for the ion's multiplets.", "dipole_and_polarisability": "ωB97M-V without its VV10 term, in PySCF, with all electrons in x2c-TZVPPall and diffuse functions. The polarisability is the electronic part alone, from the dipole in small static fields."}, "checks_against_measurements": ["On 1 measured peak cross section of a transition metal's compound, BEB on Hartree–Fock's levels is off by 0.30 Å² (2.0%), but that is too few to judge. BEB on G₀W₀'s levels is off by 9.7%.", "The rates, and the cross sections away from the peak, aren't checked.", "On 23 measured first photoelectron bands of transition metals' compounds (mostly closed shells), G₀W₀ is off by a mean of 0.25 eV (2.6%) and at most 0.7 eV, which passes the limit of 5% that was set beforehand. Their deeper levels aren't checked.", "On 16 measured polarisabilities (of hydrides, halides, three metallocenes and OsO4), ωB97M-V is off by a mean of 0.31 Å³ (3.6%), which passes the limit of 6% that was set beforehand, as do its trends. It had no case like this one, so this counts as unchecked."], "vertical_ionisation_energy_eV": {"ωB97M-V": 9.4, "PBE0-D3(BJ)": 9.04, "r²SCAN-D4": 8.84, "B2GP-PLYP-D3(BJ)": 8.94, "CCSD(T)": 9.13}, "Hartree–Fock_orbitals_[binding_eV,kinetic_eV,electrons]": [[11.1, 23.1, 1], [11.2, 19.3, 1], [11.3, 26.2, 2], [11.6, 30.9, 1, "moved to the ionisation energy"], [11.7, 17.8, 1], [11.7, 23.5, 1], [12.1, 18.8, 1], [12.1, 22.2, 1], [12.4, 33.4, 1], [12.5, 18.1, 2], [12.5, 25.0, 1], [12.8, 20.0, 2], [13.3, 20.8, 1], [14.5, 27.3, 1], [15.4, 40.4, 1], [15.8, 53.3, 1], [16.8, 51.5, 1], [17.5, 67.6, 2], [18.7, 64.0, 1], [28.2, 14.7, 4], [28.7, 14.2, 2], [60.4, 60.7, 3], [67.4, 60.3, 3], [88.6, 37.6, 1], [94.3, 37.3, 1]], "BEB_cross_section_Å²": {"10 eV": 0.0462, "12 eV": 0.423, "15 eV": 2.76, "20 eV": 6.67, "30 eV": 11.4, "50 eV": 14.9, "70 eV": 15.4, "100 eV": 14.7, "200 eV": 11.4, "500 eV": 6.56, "1000 eV": 3.95}, "its_peak": {"eV": 66, "Å²": 15.4}, "BEB_rate_coefficient_for_Maxwellian_electrons_m³_per_s": {"kT = 2 eV": {"value": 3.9e-16, "with_the_methods'_highest_and_lowest_ionisation_energies": [3.9e-16, 4.3e-16]}, "kT = 3 eV": {"value": 3.4e-15, "with_the_methods'_highest_and_lowest_ionisation_energies": [3.4e-15, 3.6e-15]}, "kT = 5 eV": {"value": 2.3e-14, "with_the_methods'_highest_and_lowest_ionisation_energies": [2.3e-14, 2.4e-14]}, "kT = 10 eV": {"value": 1.2e-13, "with_the_methods'_highest_and_lowest_ionisation_energies": [1.2e-13, 1.2e-13]}}, "on_G₀W₀'s_levels": {"G₀W₀_levels_[binding_eV,kinetic_eV,electrons,make-up]": [[9.5, 51.6, 1, "65% Ru 4d, 24% Br 4p"], [9.7, 40.4, 1, "74% Br 4p, 25% Ru 4d"], [10.1, 37.4, 1, "76% Br 4p, 24% Ru 4d"], [10.4, 19.6, 1, "100% Br 4p"], [10.4, 34.9, 1, "78% Br 4p, 21% Ru 4d"], [10.5, 49.3, 1, "57% Ru 4d, 32% Br 4p"], [10.8, 19.2, 2, "97% Br 4p"], [11.2, 19.4, 1, "94% Br 4p"], [11.5, 21.9, 2, "83% Br 4p"], [11.6, 18.3, 2, "97% Br 4p"], [11.7, 20.2, 1, "98% Br 4p"], [12.0, 19.8, 1, "98% Br 4p"], [12.5, 27.5, 1, "66% Br 4p, 33% Ru 4d"], [13.0, 32.3, 1, "65% Br 4p, 29% Ru 4d"], [13.1, 53.4, 2, "76% Ru 4d, 24% Br 4p"], [13.4, 32.5, 1, "60% Br 4p, 34% Ru 4d"], [13.4, 38.8, 1, "53% Br 4p, 42% Ru 4d"], [14.1, 37.5, 1, "51% Br 4p, 43% Ru 4d"], [14.2, 50.4, 1, "73% Ru 4d, 26% Br 4p"], [24.2, 14.8, 5, "93% Br 4s"], [24.6, 14.2, 1, "87% Br 4s"], [54.6, 60.6, 3, "99% Ru 4p", "DFT's"], [57.1, 60.6, 3, "99% Ru 4p", "DFT's"], [78.3, 37.6, 1, "98% Ru 4s", "DFT's"], [80.5, 37.6, 1, "98% Ru 4s", "DFT's"]], "BEB_cross_section_Å²": {"10 eV": 0.0446, "12 eV": 1.03, "15 eV": 4.14, "20 eV": 8.72, "30 eV": 14.1, "50 eV": 17.8, "70 eV": 18.1, "100 eV": 17.2, "200 eV": 13.2, "500 eV": 7.54, "1000 eV": 4.52}, "its_peak": {"eV": 64, "Å²": 18.2}, "BEB_rate_coefficient_for_Maxwellian_electrons_m³_per_s": {"kT = 2 eV": 6.2e-16, "kT = 3 eV": 5e-15, "kT = 5 eV": 3.1e-14, "kT = 10 eV": 1.5e-13}, "agreement": "Its first level, at 9.47 eV, is 1% above ωB97M-V's vertical ionisation energy without its spin–orbit shift. Its peak is 18% above that on Hartree–Fock's levels, and its rate at kT = 3 eV is 46% above theirs."}, "in_ωB97M-V": {"dipole_moment_D": 0.25, "mean_polarisability_Å³": 16.8}, "atoms_in_ωB97X-D3(BJ)_Å": "Ru 0.000 0.000 0.000; Br 1.272 -0.804 -1.781; Br 0.033 2.279 -0.230; Br -1.291 -0.393 1.901", "run_times": ["ωB97X-D3(BJ) relaxations of a neutral species, with its vibrations, and its single points in four functionals and with spin–orbit coupling, and its ions at that structure, its Hartree–Fock orbitals and its dipole in small fields, in PySCF (4 atoms): 1,059 s on 8 vCPUs (AMD EPYC).", "ωB97X-D3(BJ) single points of a neutral and its cation, with the neutral's Hartree–Fock orbitals and G0W0 levels, in PySCF (4 atoms): 348 s on 4 vCPUs (Intel Xeon)."]}